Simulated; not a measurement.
{"formula": "CsCaCl3", "space_group": "Pm-3m", "property": "Bader charges", "method": {"name": "r²SCAN+rVV10, with Bader's analysis of the density", "program": "our DFT code", "known_error": "In our tests on over 100 crystals, our DFT code's and VASP's mean charges of an element differed by 0.01 e in the median, and by about 0.3 e at most, in perchlorates, where our DFT code's match a calculation with all the electrons."}, "notes": ["A Bader charge is not an oxidation state: in a salt it's usually smaller, and in an alloy it also counts how the atoms share the space.", "Our own script averages the atoms' charges, and gives any maximum of the density on a bond between two like atoms of a non-metal or metalloid to those atoms.", "The remaining notes are on the crystal's structure and ground state.", "The gap of a halide in r²SCAN+rVV10 is typically 25 to 35% too narrow, by our tests."], "values": {"mean_charges_e": {"Cs": 0.88, "Ca": 1.59, "Cl": -0.82}, "mean_basin_volumes_Å3": {"Cs": 39.3, "Ca": 12.6, "Cl": 34.2}}, "structure": {"cell": {"a": 5.367}, "sites": [["Cs", "1a", 0, 0, 0], ["Ca", "1b", 0.5, 0.5, 0.5], ["Cl", "3c", 0, 0.5, 0.5]], "relaxed_in": "r²SCAN+rVV10", "starting_structure": "a calculated one from the Materials Project"}, "ground_state": {"method": "r²SCAN+rVV10", "program": "our DFT code", "energy_above_hull_meV_per_atom": 0, "magnetic_order": "none"}, "run_times": {"this_property": ["Our DFT code, r²SCAN+rVV10 single point with Bader charges (5 atoms, 256 k-points): 7 s on 4 vCPUs (Intel Xeon)."]}}